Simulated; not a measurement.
{"formula": "CuCo2O4", "space_group": "I4_1/amd", "property": "relaxed structure and formation energy", "method": {"name": "r²SCAN+U (U = 2.3 eV on Co)", "program": "dft", "known_error": "On oxides and halides with a U in our tests, it missed measured formation enthalpies by 0.03 eV per atom and volumes by 1% on average. Its competing phases and elements may have used any of our builds. Put on one zero, their energies agreed within 0.13 meV per atom in nine of ten, but about one magnetic run in fifty ended in another state."}, "notes": ["A learned potential took the relaxation's first steps, and DFT finished it. No distortion of lower symmetry was looked for, except any that an order of spins or orbitals brings, so the crystal may be unstable against one.", "The hull is built from a list of measured and predicted phases of these elements, in the same method. Most of those were relaxed by a learned potential and then loosely by DFT, which in a few left the potential's cell as it was.", "The energies of the metals with a U, and of O₂, F₂ and Cl₂, each have a shift that is fitted to measured formation enthalpies.", "The formation energy is relative to fcc Cu, Co's fitted energy and O₂'s fitted energy.", "r²SCAN binds monovalent Cu in oxides too weakly against divalent Cu and the metal, by about 0.1 eV for each Cu atom in our test against measurement. So it makes Cu₂O unstable against CuO and Cu, though the real one is stable.", "r²SCAN+U can choose the wrong magnetic order, or give one to a crystal that really has none."], "caution": "Some of these results are doubtful; see the notes after them.", "structure": {"origin_choice": 2, "cell": {"a": 5.861, "c": 7.481}, "sites": [["Cu", "4a", 0, 0.75, 0.125], ["Co", "8d", 0, 0, 0.5], ["O", "16h", 0, 0.0402, 0.2475]], "relaxed_in": "r²SCAN+U (U = 2.3 eV on Co)", "before_relaxation": {"source": "a calculated one from the Open Quantum Materials Database", "space_group": "Fd-3m", "origin_choice": 2, "cell": {"a": 8.039}, "sites": [["Cu", "8a", 0.125, 0.125, 0.125], ["Co", "16d", 0.5, 0.5, 0.5], ["O", "32e", 0.2638, 0.2638, 0.2638]]}}, "values": {"formation_energy_eV_per_atom": -1.102, "energy_above_hull_meV_per_atom": 21, "band_gap_eV": 0.29, "gap_is_direct": false, "least_direct_gap_eV": 0.33, "density_g_per_cm3": 6.34, "volume_Å3_per_atom": 9.18, "magnetic_order": "ferromagnetic", "kind_of_order_is_decided_in_this_method": false, "net_moment_μB_per_formula_unit": 1.0, "dimensions_of_bonding": 3, "is_polar": false, "nearest_neighbours_Å": {"Co–O": 1.9, "Cu–O": 1.93}, "neighbours": {"Cu": "4 O at 1.93 Å [CuO₄ tetrahedron, angles 103 to 123°]", "Co": "6 O (2 at 1.90 and 4 at 1.91 Å) [CoO₆ octahedron, angles 80 to 100°]", "O": "3 Co (1 at 1.90 and 2 at 1.91 Å) and 1 Cu at 1.93 Å"}, "shortest_distances_of_other_pairs_Å": {"Co–Co": 2.79, "Cu–Co": 3.16, "Cu–Cu": 3.48}, "lowest_mixture_of_other_formulas": [{"formula": "Co3O4", "space_group": "Fd-3m", "share_of_atoms": 0.667, "formation_energy_eV_per_atom": -1.309, "structure_is_from": "the Materials Project"}, {"formula": "Cu3O4", "space_group": "P2_1/c", "share_of_atoms": 0.333, "formation_energy_eV_per_atom": -0.753, "structure_is_by_analogy": true}], "energy_above_that_mixture_meV_per_atom": 21}, "measured": ["Measured on CuCo2O4 (spinel, Fd-3m): optical gap 1.38 eV (powder, direct transition, 32 nm crystallites, diffuse reflectance)."], "notes_on_the_results": {"notes": ["One compound that might be among its lowest competing phases, Cu₅Co₁₉O₃₂ (structure by analogy, space group R3m, with 56 atoms in its primitive cell), went uncalculated, so the energy above the hull may be too low.", "Opposed spins lay about as low or lower in the rougher runs, and that order may not have been relaxed in the structure by which parallel spins then gained, so the kind of order isn't decided.", "The crystal's relaxation began in space group Fd-3m with 14 atoms in the primitive cell, and didn't keep that symmetry.", "Through its 4 O, Cu shares corners with 12 Co. Through its 6 O, Co shares edges with 6 Co, and corners with 6 Cu.", "Another structure of this formula, one from the Materials Project in space group R3m, lies 2 meV per atom above the crystal, which counts as a tie, and its volume is about 4% larger.", "The starting structure's symmetry leaves electrons in a partly filled degenerate level, so strains that split it were tried too, and led to this state.", "Occupations of the d shells' natural orbitals, out of 1 for each spin, with U = 2.3 eV on Co: Co, majority 1.00, 0.99 × 2, 0.34, 0.33 and minority 0.99 × 2, 0.97, 0.34 × 2.", "The band gap is indirect, from a point near k = (0, 0, 0.41) to Γ. Both edges of the gap belong to the minority spin. The least direct gap within one spin lies at Γ. Here k is in the reciprocal axes of the conventional cell.", "The crystal has moments on Cu, which has no U, and in our tests on such compounds so narrow a gap in r²SCAN+U was typically a seventh of HSE06's."]}, "run_times": {"relaxation_and_ground_state": ["The learned potential PET-OMat, first guess at the structure, which DFT may not use (14 atoms): 8 s on 4 vCPUs (AMD EPYC).", "r²SCAN+U single point, 12 runs (14 atoms, spin-polarised): from 20 s (4×4×4 k-mesh) to 12 min (5×5×5 k-mesh, light settings) on 4 vCPUs (AMD EPYC), summing to 71 min.", "r²SCAN+U single point (28 atoms, 108 k-points, spin-polarised, light settings): 73 s on 16 vCPUs (AMD EPYC).", "r²SCAN+U relaxation, 14 runs (spin-polarised): from 7 s (14 atoms, 7×7×7 k-mesh, 5 steps) to 5.9 min (28 atoms, 350 k-points, 25 steps) on 16 vCPUs (AMD EPYC), summing to 24 min.", "r²SCAN+U single point, 20 runs (14 atoms): from 7 s (6×6×6 k-mesh, light settings) to 2.2 min (192 k-points, spin-polarised, light settings) on 4 vCPUs (AMD EPYC), summing to 10 min.", "r²SCAN+U single point, 11 runs (spin-polarised): from 27 s (28 atoms, 108 k-points, light settings) to 2.0 min (28 atoms, 350 k-points) on 16 vCPUs (AMD EPYC), summing to 11 min.", "r²SCAN+U search for the lowest filling of the orbitals (14 atoms, 16 k-points, spin-polarised, light settings): 10 min on 4 vCPUs (AMD EPYC).", "r²SCAN+U relaxation (14 atoms, 7×7×7 k-mesh, spin-polarised, 14 steps): 5.7 min on 16 vCPUs (AMD EPYC).", "r²SCAN+U single point with band energies, 2 runs (14 atoms, 7×7×7 k-mesh, spin-polarised): 9 s (bands at 19 k-points) and 13 s (bands at 109 k-points) on 16 vCPUs (AMD EPYC).", "Together these used 17 vCPU-hours."]}}